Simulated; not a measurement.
{"formula": "NbO2", "space_group": "P2_1/c", "property": "band gap under pressure", "method": {"name": "r²SCAN, from cells of slightly less and more volume with the shape and atoms relaxed, at 0 K", "program": "dft", "known_error": "In our tests of r²SCAN on nine mostly stiff crystals without moments, the gap's dE/d ln V was on average 1.0 eV from the measured one and its dE/dP 7 meV per GPa, though a soft crystal's error per GPa can be many times that."}, "caution": "Some of these results are doubtful; see the notes after them.", "values": {"gap_slope_with_pressure_meV_per_GPa": -4.1, "gap_slope_with_log_volume_eV": 0.92, "least_direct_gap_slope_with_log_volume_eV": 1.77, "hydrostatic_bulk_modulus_GPa": 228}, "measured": ["Measured on NbO2 (phase not stated): bulk modulus 236 GPa (298 K, adiabatic).", "Measured on NbO2 (tetragonal, I41/a): bulk modulus 235.8 GPa (298 K, adiabatic, Hill average from single-crystal constants, ultrasonic pulse)."], "structure": {"cell": {"a": 5.692, "b": 4.845, "c": 5.7, "beta": 116.53}, "sites": [["Nb", "4e", 0.2309, 0.0227, 0.2156], ["O", "4e", 0.1242, 0.7281, 0.404], ["O", "4e", 0.4045, 0.1997, 0.6083]], "relaxed_in": "r²SCAN", "starting_structure": "a calculated one from the Open Quantum Materials Database"}, "ground_state": {"method": "r²SCAN", "program": "dft", "energy_above_hull_meV_per_atom": 0, "band_gap_eV": 0.41, "magnetic_order": "none"}, "notes_on_the_results": {"notes": ["With 2% less and more volume (steps of 0.02 in ln V), and the shape and atoms relaxed, the pressure changes by +4.77 and −4.34 GPa, which is a bulk modulus of 228 GPa. Each 1% of volume changes a by 0.29%, b by 0.36% and c by 0.40%, and the angles too.", "The r²SCAN gap changes by −16 meV when squeezed and by +21 meV when stretched, so dE/d ln V is 0.92 eV and dE/dP is −4.1 meV per GPa.", "The least direct gap changes by −33 meV when squeezed and by +37 meV when stretched, so its dE/d ln V is 1.77 eV and its dE/dP is −7.8 meV per GPa.", "A slope of under 1 eV in the volume is within the method's error, so even its sign is unsure.", "The remaining notes are on the crystal's structure and ground state.", "In r²SCAN, a gap as narrow as this crystal's is often half the real one, or less."]}, "run_times": {"this_property": ["r²SCAN relaxation in a fixed cell, 9 runs (12 atoms, 256 k-points): from 8 s (2 steps) to 20 s (6 steps) on 16 vCPUs (AMD EPYC), summing to 2.1 min.", "r²SCAN single point with band energies, 3 runs (12 atoms, 160 k-points, bands at 73 k-points): 11 to 16 s each on 4 vCPUs (AMD EPYC), summing to 43 s.", "Together these used 37 vCPU-minutes."]}}